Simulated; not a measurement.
{"material": "Pm-3n V₃Sb(110) on P4/mmm TiAlN₂(001) [rock salt (100)]", "family": "joints between two conductors", "design": {"substrate": "TiAlN2", "film": "V3Sb", "fit": 1}, "method": "One abrupt interface between two stoichiometric slabs in vacuum, at 0 K, with the film strained to the substrate. Indices are on the axes of each space group's standard setting. Each crystal was relaxed beforehand in r²SCAN+rVV10 in VASP. The learned potential PET-MAD ranked its faces and endings, and with D3 chose the arrangement, and but for magnetic metals and some other magnets set the film's thinning and inner displacements and each slab's far face, which DFT holds as they are. r²SCAN+rVV10 in our DFT code (PAW, 480 eV, dipole correction) relaxed up to 6 Å on each side of the interface, and the same atoms of each slab alone, for up to three pairs of endings. The values are those of the pair with the highest work of separation less the cost of its two cuts, which is the potential's less what the bare slabs gain in DFT.", "check_against_measurements": {"summary": "The works were compared with published values for 30 pairs. The 6 pairs of solid elements, whose values rest on estimated surface energies, were 0.27 J/m² off (root mean square), but the 24 of a metal on a carbide, nitride or boride, mostly measured as liquid drops and then raised by 28% (the median by which the solid metals' calculated surface energies exceed their liquids' measured surface tensions), were 1.3 J/m² too high on average, and their differences hardly beat predicting none (1.15 against 1.26 J/m²). The work functions of 41 faces, nearly all of elements, were 0.31 eV off, and 0.11 eV too low on average. Works between other compounds, and the distance, are unchecked. About a fifth of the library was added after this comparison: most of its magnets, ordered alloys and semimetals, every crystal of over 24 atoms, and those with Pr, Nd or a noble gas.", "properties": {"work of separation": {"bar": "missed, with an error in a change of 1.18 J/m², against a bar of 0.45 and 1.44 for predicting no change", "least_change_taken_as_resolved": "1.45 J/m²"}, "contact potential": {"bar": "missed, with an error in a change of 0.41 eV, against a bar of 0.30 and 0.82 for predicting no change", "least_change_taken_as_resolved": "0.45 eV"}}}, "warnings": ["TiAlN₂ is a small ordered cell, which stands for a crystal whose mixed atoms are usually disordered.", "Nothing tests whether the two crystals would react, or whether this interface could be grown. Other faces, endings or oxygen contents can give very different values."], "caution": "Some of these results are doubtful; see the notes after them.", "substrate": {"formula": "TiAlN2", "space_group": "P4/mmm", "lattice_lengths_A": [2.923, 2.923, 4.207], "face": "(001)", "cells_in_the_ending": 1, "outer_planes_before_relaxing": "TiN, AlN at 2.1 Å", "bare_work_function_eV": 1.68}, "film": {"formula": "V3Sb", "space_group": "Pm-3n", "lattice_lengths_A": [4.899, 4.899, 4.899], "face": "(110)", "cells_in_the_ending": 1, "outer_planes_before_relaxing": "V₂, V₂ at 0.9 Å, V₂ at 1.7 Å, Sb₂ at 2.6 Å", "note": "The lattice lengths are the unstrained crystal's, and the bare levels the strained film's.", "bare_work_function_eV": 3.82}, "fit": "3 cells of V₃Sb(110) on 12 of TiAlN₂(001), with [1-11] along [100], in 102.6 Å² and 240 atoms; the film is strained by +3.4% and −2.5% in the plane and −0.2% along its normal", "values": {"work_of_separation_J_per_m2": 4.16, "shortest_distance_across_A": 2.02, "contact_potential_eV": 2.14}, "standard_errors": {}, "definitions": {"work_of_separation_J_per_m2": "The energy to part the interface into two relaxed slabs, with the film still strained.", "shortest_distance_across_A": "The shortest distance between an atom of the substrate and one of the film.", "contact_potential_eV": "The film's work function less the substrate's, on the bare faces that join."}, "search": ["the learned potential PET-MAD, with D3's dispersion, relaxed 48 placings of 6 pairs of endings, and has a work of separation of 4.31 J/m² for this one", "TiAlN₂ ends, before relaxing and in one cell of its face, in TiN, AlN at 2.1 Å", "V₃Sb ends, before relaxing and in one cell of its face, in V₂, V₂ at 0.9 Å, V₂ at 1.7 Å, Sb₂ at 2.6 Å", "TiAlN₂'s indices are on its ordered cell's axes, and its (001) is the (100) face of its parent rock salt"], "other_endings": ["in the same DFT with TiAlN₂ ending in AlN, TiN at 2.1 Å, which ranks 0.62 J/m² behind: contact potential +1.19 eV and work of separation 3.53 J/m² (its joined cell's furthest atom, of Al, moved 1.53 Å; less sure, for a rearranged joined cell)"], "bonding": "shortest distance across 2.02 Å (V–N, the film's atom first); contacts within 1.17 times their covalent radii and 0.7 Å of both atoms' shortest: V–N 9.8 per nm² at 2.02–2.20 Å, V–Ti 26.3 per nm² at 2.47–3.27 Å", "structure": {"cell_A": [[8.77, 0.0, 0.0], [0.0, 11.694, 0.0], [0.0, 0.0, 38.4]], "symbols": "Al N Ti N Al N Ti N Al N Ti N Al N Ti N Al N Ti N Al N Ti N Al N Ti N Al N Ti N Al N Ti N Al N Ti N Al N Ti N Al N Ti N Al N Ti N Al N Ti N Al N Ti N Al N Ti N Al N Ti N Al N Ti N Al N Ti N Al N Ti N Al N Ti N Al N Ti N Al N Ti N Al N Ti N Al N Ti N Al N Ti N Al N Ti N Al N Ti N Al N Ti N Al N Ti N Al N Ti N Al N Ti N Al N Ti N Al N Ti N Al N Ti N Al N Ti N Sb Sb V V V V V V Sb Sb V V V V V V Sb Sb V V V V V V Sb Sb V V V V V V Sb Sb V V V V V V Sb Sb V V V V V V Sb Sb V V V V V V Sb Sb V V V V V V Sb Sb V V V V V V Sb Sb V V V V V V Sb Sb V V V V V V Sb Sb V V V V V V", "substrate_atoms": 144, "positions_from_the_learned_potential_A": [[8.77, 0.0, 6.72], [1.46, 1.46, 6.64], [1.46, 1.46, 8.79], [8.77, 11.69, 8.8], [0.0, 0.0, 10.88], [1.46, 1.46, 10.88], [1.46, 1.47, 12.97], [0.0, 0.01, 12.93], [0.0, 0.02, 15.06], [1.46, 1.48, 15.0], [1.49, 1.45, 17.16], [0.03, 0.0, 17.04], [8.77, 2.93, 6.72], [1.46, 4.39, 6.64], [1.46, 4.38, 8.79], [8.77, 2.92, 8.8], [0.0, 2.92, 10.88], [1.46, 4.39, 10.88], [1.47, 4.39, 12.98], [8.77, 2.93, 12.94], [8.76, 2.93, 15.07], [1.46, 4.39, 15.03], [1.44, 4.38, 17.27], [8.75, 2.91, 16.99], [8.77, 5.85, 6.72], [1.46, 7.31, 6.64], [1.46, 7.31, 8.79], [8.77, 5.85, 8.8], [0.0, 5.85, 10.88], [1.46, 7.31, 10.88], [1.46, 7.3, 12.98], [8.77, 5.84, 12.94], [8.77, 5.84, 15.08], [1.46, 7.31, 15.01], [1.45, 7.35, 17.22], [8.76, 5.85, 17.01], [8.77, 8.77, 6.72], [1.46, 10.23, 6.64], [1.46, 10.23, 8.79], [8.77, 8.77, 8.8], [0.0, 8.77, 10.88], [1.46, 10.23, 10.88], [1.46, 10.23, 12.97], [0.0, 8.76, 12.93], [0.01, 8.76, 15.06], [1.45, 10.23, 14.98], [1.5, 10.29, 17.1], [0.02, 8.79, 17.03], [2.92, 0.0, 6.72], [4.38, 1.46, 6.64], [4.38, 1.46, 8.79], [2.92, 11.69, 8.8], [2.92, 0.0, 10.88], [4.39, 1.46, 10.88], [4.39, 1.47, 12.97], [2.93, 0.0, 12.93], [2.94, 0.01, 15.0], [4.39, 1.48, 15.01], [4.35, 1.37, 17.24], [2.94, 11.68, 16.89], [2.92, 2.93, 6.72], [4.38, 4.39, 6.64], [4.38, 4.38, 8.79], [2.92, 2.92, 8.8], [2.92, 2.92, 10.88], [4.39, 4.39, 10.88], [4.38, 4.39, 12.98], [2.92, 2.93, 12.94], [2.93, 2.94, 15.12], [4.38, 4.38, 15.05], [4.35, 4.37, 17.32], [2.91, 2.9, 17.12], [2.92, 5.85, 6.72], [4.38, 7.31, 6.64], [4.38, 7.31, 8.79], [2.92, 5.85, 8.8], [2.92, 5.85, 10.88], [4.39, 7.31, 10.88], [4.39, 7.29, 12.98], [2.92, 5.84, 12.94], [2.93, 5.85, 15.11], [4.38, 7.29, 15.02], [4.43, 7.37, 17.31], [2.92, 5.86, 17.04], [2.92, 8.77, 6.72], [4.38, 10.23, 6.64], [4.38, 10.23, 8.79], [2.92, 8.77, 8.8], [2.92, 8.77, 10.88], [4.39, 10.23, 10.88], [4.39, 10.23, 12.97], [2.93, 8.76, 12.94], [2.94, 8.75, 15.05], [4.4, 10.23, 14.98], [4.4, 10.22, 17.16], [2.94, 8.79, 16.98], [5.85, 0.0, 6.72], [7.3, 1.46, 6.64], [7.31, 1.46, 8.79], [5.85, 11.69, 8.8], [5.85, 0.0, 10.88], [7.31, 1.46, 10.88], [7.31, 1.47, 12.97], [5.85, 0.0, 12.93], [5.86, 11.69, 15.06], [7.31, 1.45, 15.01], [7.32, 1.4, 17.24], [5.86, 11.66, 17.0], [5.85, 2.93, 6.72], [7.3, 4.39, 6.64], [7.31, 4.38, 8.79], [5.85, 2.92, 8.8], [5.85, 2.92, 10.88], [7.31, 4.39, 10.88], [7.3, 4.39, 12.99], [5.85, 2.93, 12.94], [5.84, 2.92, 15.11], [7.28, 4.39, 15.03], [7.28, 4.37, 17.27], [5.82, 2.89, 17.04], [5.85, 5.85, 6.72], [7.3, 7.31, 6.64], [7.31, 7.31, 8.79], [5.85, 5.85, 8.8], [5.85, 5.85, 10.88], [7.31, 7.31, 10.88], [7.31, 7.3, 12.98], [5.84, 5.84, 12.94], [5.83, 5.84, 15.14], [7.31, 7.29, 15.01], [7.3, 7.34, 17.21], [5.83, 5.85, 17.15], [5.85, 8.77, 6.72], [7.3, 10.23, 6.64], [7.31, 10.23, 8.79], [5.85, 8.77, 8.8], [5.85, 8.77, 10.88], [7.31, 10.23, 10.88], [7.32, 10.23, 12.97], [5.85, 8.76, 12.93], [5.85, 8.75, 15.03], [7.34, 10.24, 14.99], [7.35, 10.21, 17.15], [5.86, 8.78, 16.93], [3.39, 0.29, 31.76], [7.79, 0.34, 31.76], [1.23, 10.54, 30.86], [7.03, 9.58, 30.85], [5.59, 0.32, 30.02], [7.06, 2.27, 29.93], [8.55, 11.47, 29.2], [8.48, 8.65, 29.19], [6.33, 10.06, 28.29], [4.86, 2.26, 28.29], [7.05, 0.84, 27.46], [4.13, 11.48, 27.46], [8.52, 10.06, 26.62], [1.21, 0.31, 26.55], [5.59, 1.75, 25.72], [5.6, 10.57, 25.72], [3.4, 0.31, 24.86], [7.79, 0.31, 24.86], [1.22, 10.57, 23.94], [7.05, 9.54, 23.98], [5.59, 0.32, 23.23], [7.09, 2.26, 23.13], [8.45, 11.46, 22.28], [8.5, 8.64, 22.26], [6.24, 10.12, 21.43], [4.85, 2.21, 21.51], [7.04, 0.99, 20.48], [4.11, 11.57, 20.25], [0.06, 9.11, 19.11], [0.26, 0.13, 19.2], [5.74, 2.63, 19.04], [5.96, 11.17, 19.0], [6.32, 4.19, 31.76], [1.94, 4.24, 31.76], [4.15, 2.75, 30.86], [1.18, 1.78, 30.85], [8.51, 4.21, 30.02], [1.21, 6.16, 29.93], [2.71, 3.67, 29.2], [2.63, 0.86, 29.19], [0.48, 2.26, 28.29], [7.78, 6.16, 28.29], [1.21, 4.74, 27.46], [7.06, 3.69, 27.46], [2.67, 2.26, 26.62], [4.13, 4.21, 26.55], [8.51, 5.64, 25.72], [8.53, 2.78, 25.72], [6.33, 4.21, 24.86], [1.94, 4.21, 24.86], [4.13, 2.78, 24.04], [1.22, 1.73, 24.0], [8.54, 4.17, 23.19], [1.2, 6.16, 23.17], [2.69, 3.7, 22.32], [2.73, 0.76, 22.28], [0.59, 2.17, 21.43], [7.8, 6.16, 21.51], [1.26, 4.68, 20.49], [7.18, 3.76, 20.54], [2.74, 2.68, 19.29], [4.26, 4.32, 20.05], [8.64, 5.92, 19.03], [8.75, 2.8, 18.99], [0.47, 8.09, 31.76], [4.87, 8.14, 31.76], [7.08, 6.64, 30.86], [4.11, 5.68, 30.85], [2.67, 8.11, 30.02], [4.13, 10.06, 29.93], [5.63, 7.57, 29.2], [5.56, 4.75, 29.19], [3.4, 6.16, 28.29], [1.94, 10.06, 28.29], [4.13, 8.64, 27.46], [1.21, 7.59, 27.46], [5.59, 6.16, 26.62], [7.06, 8.11, 26.55], [2.67, 9.54, 25.72], [2.68, 6.68, 25.72], [0.48, 8.11, 24.86], [4.86, 8.11, 24.86], [7.05, 6.69, 24.03], [4.15, 5.63, 24.08], [2.63, 8.2, 23.19], [4.07, 10.08, 23.07], [5.62, 7.62, 22.28], [5.63, 4.73, 22.31], [3.41, 6.22, 21.62], [1.85, 10.11, 21.26], [4.21, 8.51, 20.32], [1.27, 7.47, 20.5], [5.86, 5.93, 19.3], [6.89, 8.06, 19.8], [2.72, 9.07, 18.98], [2.85, 6.06, 19.05]], "relaxed_positions_A": [[8.77, 0.0, 6.72], [1.46, 1.46, 6.64], [1.46, 1.46, 8.79], [8.77, 11.69, 8.8], [0.0, 0.0, 10.88], [1.46, 1.46, 10.88], [1.46, 1.48, 12.98], [0.0, 0.01, 12.94], [0.0, 0.02, 15.11], [1.45, 1.49, 15.02], [1.49, 1.44, 17.24], [0.03, 0.02, 17.07], [8.77, 2.93, 6.72], [1.46, 4.39, 6.64], [1.46, 4.38, 8.79], [8.77, 2.92, 8.8], [0.0, 2.92, 10.88], [1.46, 4.39, 10.88], [1.47, 4.39, 13.0], [8.76, 2.94, 12.95], [8.75, 2.94, 15.14], [1.46, 4.39, 15.07], [1.45, 4.39, 17.41], [8.76, 2.92, 17.06], [8.77, 5.85, 6.72], [1.46, 7.31, 6.64], [1.46, 7.31, 8.79], [8.77, 5.85, 8.8], [0.0, 5.85, 10.88], [1.46, 7.31, 10.88], [1.46, 7.3, 12.99], [8.77, 5.84, 12.95], [8.76, 5.84, 15.17], [1.46, 7.31, 15.05], [1.46, 7.36, 17.35], [8.75, 5.86, 17.1], [8.77, 8.77, 6.72], [1.46, 10.23, 6.64], [1.46, 10.23, 8.79], [8.77, 8.77, 8.8], [0.0, 8.77, 10.88], [1.46, 10.23, 10.88], [1.45, 10.22, 12.98], [-0.0, 8.76, 12.94], [0.01, 8.76, 15.12], [1.45, 10.22, 15.01], [1.51, 10.3, 17.23], [0.02, 8.8, 17.09], [2.92, 0.0, 6.72], [4.38, 1.46, 6.64], [4.38, 1.46, 8.79], [2.92, 11.69, 8.8], [2.92, 0.0, 10.88], [4.39, 1.46, 10.88], [4.39, 1.49, 12.98], [2.92, 0.01, 12.94], [2.94, 0.01, 15.02], [4.39, 1.48, 15.03], [4.35, 1.36, 17.37], [2.93, 11.7, 16.89], [2.92, 2.93, 6.72], [4.38, 4.39, 6.64], [4.38, 4.38, 8.79], [2.92, 2.92, 8.8], [2.92, 2.92, 10.88], [4.39, 4.39, 10.88], [4.38, 4.39, 12.99], [2.92, 2.93, 12.94], [2.93, 2.94, 15.18], [4.37, 4.39, 15.08], [4.36, 4.37, 17.42], [2.91, 2.9, 17.18], [2.92, 5.85, 6.72], [4.38, 7.31, 6.64], [4.38, 7.31, 8.79], [2.92, 5.85, 8.8], [2.92, 5.85, 10.88], [4.39, 7.31, 10.88], [4.38, 7.28, 12.99], [2.92, 5.84, 12.94], [2.92, 5.85, 15.19], [4.38, 7.28, 15.04], [4.44, 7.39, 17.44], [2.92, 5.87, 17.12], [2.92, 8.77, 6.72], [4.38, 10.23, 6.64], [4.38, 10.23, 8.79], [2.92, 8.77, 8.8], [2.92, 8.77, 10.88], [4.39, 10.23, 10.88], [4.39, 10.23, 12.98], [2.93, 8.76, 12.94], [2.93, 8.75, 15.11], [4.39, 10.23, 14.99], [4.38, 10.24, 17.2], [2.94, 8.78, 17.04], [5.85, 0.0, 6.72], [7.3, 1.46, 6.64], [7.31, 1.46, 8.79], [5.85, 11.69, 8.8], [5.85, 0.0, 10.88], [7.31, 1.46, 10.88], [7.3, 1.47, 12.99], [5.85, 0.0, 12.94], [5.86, 11.7, 15.1], [7.31, 1.46, 15.04], [7.3, 1.39, 17.34], [5.86, 11.65, 17.04], [5.85, 2.93, 6.72], [7.3, 4.39, 6.64], [7.31, 4.38, 8.79], [5.85, 2.92, 8.8], [5.85, 2.92, 10.88], [7.31, 4.39, 10.88], [7.29, 4.39, 13.0], [5.85, 2.93, 12.94], [5.83, 2.92, 15.18], [7.28, 4.39, 15.07], [7.28, 4.37, 17.4], [5.82, 2.89, 17.1], [5.85, 5.85, 6.72], [7.3, 7.31, 6.64], [7.31, 7.31, 8.79], [5.85, 5.85, 8.8], [5.85, 5.85, 10.88], [7.31, 7.31, 10.88], [7.31, 7.29, 12.99], [5.85, 5.84, 12.94], [5.83, 5.84, 15.21], [7.32, 7.29, 15.05], [7.29, 7.36, 17.34], [5.82, 5.85, 17.2], [5.85, 8.77, 6.72], [7.3, 10.23, 6.64], [7.31, 10.23, 8.79], [5.85, 8.77, 8.8], [5.85, 8.77, 10.88], [7.31, 10.23, 10.88], [7.32, 10.24, 12.98], [5.85, 8.76, 12.95], [5.85, 8.75, 15.06], [7.34, 10.24, 15.01], [7.36, 10.21, 17.24], [5.85, 8.78, 16.94], [3.39, 0.27, 31.9], [7.79, 0.32, 31.9], [1.23, 10.52, 30.99], [7.03, 9.55, 30.99], [5.59, 0.29, 30.16], [7.06, 2.24, 30.06], [8.55, 11.44, 29.33], [8.48, 8.63, 29.33], [6.33, 10.04, 28.42], [4.86, 2.24, 28.42], [7.05, 0.82, 27.59], [4.13, 11.46, 27.6], [8.52, 10.03, 26.76], [1.21, 0.29, 26.68], [5.59, 1.72, 25.86], [5.6, 10.55, 25.86], [3.4, 0.29, 24.99], [7.79, 0.29, 24.99], [1.22, 10.56, 24.05], [7.05, 9.51, 24.09], [5.6, 0.29, 23.34], [7.11, 2.23, 23.25], [8.47, 11.48, 22.41], [8.52, 8.61, 22.39], [6.29, 10.11, 21.51], [4.88, 2.19, 21.61], [7.06, 0.96, 20.51], [4.06, 11.62, 20.23], [0.01, 9.11, 19.2], [0.25, 0.17, 19.25], [5.73, 2.62, 19.12], [5.91, 11.06, 19.04], [6.31, 4.16, 31.9], [1.94, 4.21, 31.9], [4.15, 2.72, 30.99], [1.18, 1.76, 30.99], [8.51, 4.19, 30.16], [1.21, 6.14, 30.06], [2.71, 3.65, 29.33], [2.63, 0.83, 29.33], [0.48, 2.24, 28.42], [7.78, 6.14, 28.42], [1.21, 4.71, 27.59], [7.06, 3.66, 27.6], [2.67, 2.24, 26.76], [4.13, 4.19, 26.68], [8.51, 5.62, 25.86], [8.53, 2.75, 25.86], [6.33, 4.19, 24.99], [1.94, 4.19, 24.99], [4.14, 2.77, 24.14], [1.21, 1.7, 24.1], [8.55, 4.16, 23.33], [1.2, 6.14, 23.3], [2.7, 3.68, 22.44], [2.75, 0.76, 22.4], [0.59, 2.16, 21.52], [7.82, 6.13, 21.63], [1.26, 4.66, 20.58], [7.19, 3.74, 20.61], [2.82, 2.68, 19.35], [4.23, 4.29, 20.15], [8.63, 5.91, 19.13], [8.74, 2.77, 19.07], [0.47, 8.06, 31.9], [4.87, 8.11, 31.9], [7.07, 6.62, 30.99], [4.11, 5.66, 30.99], [2.67, 8.09, 30.16], [4.13, 10.04, 30.06], [5.63, 7.55, 29.33], [5.56, 4.73, 29.33], [3.4, 6.14, 28.42], [1.94, 10.03, 28.42], [4.13, 8.61, 27.59], [1.21, 7.56, 27.6], [5.59, 6.14, 26.76], [7.06, 8.09, 26.68], [2.67, 9.52, 25.86], [2.68, 6.65, 25.86], [0.48, 8.08, 24.99], [4.86, 8.08, 24.99], [7.05, 6.68, 24.14], [4.14, 5.58, 24.19], [2.64, 8.18, 23.32], [4.09, 10.06, 23.21], [5.63, 7.61, 22.41], [5.62, 4.71, 22.43], [3.38, 6.21, 21.73], [1.85, 10.11, 21.37], [4.25, 8.43, 20.4], [1.25, 7.47, 20.59], [5.84, 5.9, 19.35], [6.89, 8.0, 19.91], [2.8, 9.12, 19.07], [2.86, 6.06, 19.14]], "largest_force_eV_per_A": 0.071}, "notes_on_the_results": {"known_limit": "Under TiAlN₂(001), the ordered cell's planes have unlike shares of its two mixed elements, where a random alloy's are alike. So the bare levels and the values there belong to that ordering and ending, and needn't be the alloy's."}, "run_times": ["structure search with the learned potential PET-MAD and D3 (240 atoms): 831 s on 16 vCPUs (AMD EPYC).", "r²SCAN+rVV10 relaxation of a slab in our DFT code, 5 runs (96 to 240 atoms): 100 to 846 s each on 16 vCPUs (AMD EPYC, Intel Xeon).", "r²SCAN+rVV10 single point of a slab in our DFT code, 2 runs (240 atoms): 318 to 495 s each on 60 vCPUs (AMD EPYC).", "r²SCAN+rVV10 single point of a slab in our DFT code, 3 runs (96 to 144 atoms): 126 to 194 s each on 16 vCPUs (AMD EPYC, Intel Xeon)."]}